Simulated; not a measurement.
{"property": "capture of carriers at a defect's level", "host": "Hf₀.₅Zr₀.₅O₂ in hafnia's polar orthorhombic form, with Hf and Zr in alternate (001) planes", "formula": "HfZrO4", "space_group": "Pc", "defect": "Si on a site of Hf next to W on a site of Hf", "symbol": "Si_Hf–W_Hf", "level": "(+3/+2)", "method": "Every value is calculated by DFT, and not measured, in our plane-wave PAW DFT code. Each is under its method's name: the screened hybrid HSE06; DD-r²SCAN, which is r²SCAN with a share of 1/ε∞ = 0.205 of unscreened exact exchange; the middle-range hybrid HISS; or plain r²SCAN, whose gap is too narrow. The cell has 144 sites, on r²SCAN's lattice, with one mean-value k-point and smooth cutoffs centred on 510 eV (HSE06 and HISS) and 540 eV (DD-r²SCAN and r²SCAN). Each charge's start came from a search of many sites, shapes and spins in r²SCAN and HSE06, on an earlier build. HSE06 relaxed those starts. To find two states that a downhill path joins, one charge's structure is then given the other charge and relaxed. Each method relaxed both states at those spins, and followed each along the line through the minima, with closed shells kept unpolarised. Lower electronic states were searched for at both minima's structures, and not at the other points. The points take a looser SCF tolerance than the default, which moved a test's energy by under 0.2 meV. Where the carrier leaves its orbital on the defect, the difference of the two curves is extended as a straight line. Levels have Kumagai and Oba's correction (Phys. Rev. B 89, 195205), and count from that method's own band edges. The ions beyond the cell are added, as a second vibration that a point charge displaces, to the relaxation energies, Huang–Rhys factors, light, barriers and cross-sections. Cross-sections follow Alkauskas, Yan and Van de Walle (Phys. Rev. B 90, 075202), on each method's anharmonic curves. All take HSE06's electron–phonon coupling with the bands within 26 meV of the edge, uncorrected for the cell's charge, and a point charge's Sommerfeld factor at HSE06's harmonic mean mass. That analysis is by our own code. There is no spin–orbit coupling, dispersion term, vibrational entropy or narrowing of the gap by vibrations.", "lab_check": {"result": "This kind missed most of the marks that were set before it was compared with measurements. Only its levels passed. The figures are HSE06's, mostly for Si, Ge and GaN, and no gate oxide or silicon nitride was checked.", "levels": "Passed in HSE06 and DD-r²SCAN, and missed in the other two. 55 of 57 were found, and missed by 0.13 eV on average (10% of the gap), and by up to 0.67. DD-r²SCAN's missed by 0.13, HISS's by 0.18 and r²SCAN's by 0.28. Differences within a host missed by 0.14 eV, which is 90% of their mean size, though those over 0.2 eV had the right sign in 93% of pairs. The only three in oxides (Ga₂O₃ and ZnO) were all about 0.4 eV too shallow (34 to 71% of their depth). HSE06's gaps of GaN and AlN are 8% too narrow, and the other hybrids' 5 to 16% too wide. Oxides' gaps may be further off.", "relaxation_energies": "Missed. 20 were too large by 0.17 eV on average (53% of the measured mean), as an offset and not a factor, and the other hybrids' were larger still. In GaN about 0.07 eV of that comes from how the measured ones are defined. Changes within a host were good to 28%, and those over 0.1 eV had the right sign in 96% of pairs. Ten phonon energies were 37% too low, largely as they leave out the ions beyond the cell.", "light": "Missed. All 16 energies were too low, by 0.45 eV on average (17%; DD-r²SCAN's missed by 12% and HISS's by 11%) and by up to 1.3 in ZnO, though changes over 0.2 eV within a host all had the right sign. Ten widths in GaN were within 11% on average, but their order was unreliable.", "cross_sections": "Missed badly. 30 of 44 got a value. The 16 that release under three times their relaxation energy were off by a median factor of 10, and by up to 10⁵. The other 14 were off by a median factor of about 6,000, and by up to 10¹⁰ or more, nearly all too low, as were all 7 at attractive centres.", "barriers": "Missed. The cross-sections' own had a value for only 11, which missed by 0.02 eV on average, or as much as their size. Of the 16 classical barriers on the curves, 8 were under 0.1 eV, and the rest were 0.12 to 2.3 eV. So a high barrier or a small cross-section here doesn't show that the real capture is slow."}, "known_error": "A random sample, of 69 levels of 25 defects, was repeated in HSE06 in a cell about twice as large, at one k-point. In gaps over 2 eV the levels moved by 0.3% of the gap on average, the relaxation energies by 1.5% of their mean and the barriers by 5% of theirs. In narrower gaps those were 1.3%, 7% and 27%, the last mostly in a few cases. Cross-sections typically moved under twofold, but at worst by over 10⁵ (in Ge). By the later, fuller set of those repeats, about one in nine distances between the minima, and one in seven Huang–Rhys factors, moved by 10% or more. Searching 26 crossings in all coordinates changed their barriers by about 20% of their mean, and lowered 5 by over 0.1 eV. In a small cell, VASP's HSE06 repeated 172 sums of the two relaxation energies to 0.3% of their mean in the wider gaps, and to 0.5% in the narrower. In one more it ended in another electronic state, and was 55% higher. A barrier that rests on an extended curve is rough. Searching 61 defects again, with three times the random moves, found a lower state at 7 of their 183 stable charges (4%).", "definitions": "Q is the mass-weighted distance along the straight line from the higher charge's minimum (x = 0) to the lower's (x = 1). A charge's relaxation energy is its energy at the other's structure above its own minimum. Its phonon energy is from the cell's curvature along Q about that minimum, and its Huang–Rhys factor counts the phonons in its relaxation. A barrier on the curves is the least classical energy at which the two states meet, with the carrier at its band's edge. Tunnelling or a crossing off the line can make a real activation energy far lower, and a repulsive centre's field adds to it. Marcus's is (released − λ)²/4λ, for the mean relaxation energy λ, where the two are within twofold. A capture is inverted if it releases more than the final charge's relaxation energy. Light's energies are vertical ones, between the level and that band's edge. They're given where they lie in the gap and both charges keep the carrier on the defect, and don't show that it glows. A width is at half height, for a Gaussian. It takes one vibration along the line for all those in the cell, and so is narrower than they would give wherever soft and stiff ones both take part. A cross-section is for direct capture by many phonons alone, into one final structure, and is the coefficient over √(3kT/m), with the density-of-states mass. It leaves out capture through excited or hydrogen-like states, other vibrations, Auger capture and light, so a real one can be far larger. The carrier is taken to be in its band, though many oxides trap holes by themselves. A host's atom between the sites, with an empty site beside it, has sometimes just swung aside by about 1 Å, with its bonds whole. A small v is a vacancy.", "notes_with_values_in_HSE06_unless_they_name_another_method": ["In this host HSE06 traps a hole with no defect, about 0.35 eV from its band's edge. So a defect binds one only by as much as its level is deeper than that.", "Some of these results are doubtful; see the notes after them."], "band_gap_eV": {"HSE06": 5.62, "DD-r²SCAN": 6.33, "HISS": 6.49, "r²SCAN": 4.47}, "level_above_valence_band_eV": {"HSE06": 0.32, "DD-r²SCAN": 0.72, "HISS": 0.81, "r²SCAN": -0.26}, "distance_between_the_minima_u½Å": {"HSE06": 3.01, "DD-r²SCAN": 3.13, "HISS": 3.25, "r²SCAN": 2.8}, "longest_move_of_an_atom_Å": {"HSE06": 0.2, "DD-r²SCAN": 0.18, "HISS": 0.17, "r²SCAN": 0.17}, "part_of_each_relaxation_energy_from_ions_beyond_the_cell_eV": 0.29, "states": [{"charge": 3, "net_spin_μB": 1, "structure_in_HSE06": "One Si lies 0.69 Å from a 7-fold site of Hf, with 4 O at 1.63 to 1.68 Å. One W lies on a 7-fold site of Hf, with 7 O at 1.84 to 2.22 Å. Those two atoms are 4.17 Å apart.", "relaxation_is_a_rough_one_from_an_extended_curve_in": "HSE06, DD-r²SCAN, HISS and r²SCAN", "relaxation_energy_eV": {"HSE06": 1.14, "DD-r²SCAN": 1.18, "HISS": 1.36, "r²SCAN": 0.66}, "phonon_energy_meV": {"HSE06": 28, "DD-r²SCAN": 28, "HISS": 29, "r²SCAN": 23}, "Huang_Rhys_factor": {"HSE06": 34.0, "DD-r²SCAN": 35.0, "HISS": 40.0, "r²SCAN": 20.0}}, {"charge": 2, "net_spin_μB": 0, "structure_in_HSE06": "One Si lies 0.65 Å from a 7-fold site of Hf, with 4 O at 1.64 to 1.69 Å. One W lies on a 7-fold site of Hf, with 7 O at 1.84 to 2.26 Å. Those two atoms are 4.14 Å apart.", "relaxation_energy_eV": {"HSE06": 1.31, "DD-r²SCAN": 1.38, "HISS": 1.5, "r²SCAN": 1.03}, "phonon_energy_meV": {"HSE06": 32, "DD-r²SCAN": 32, "HISS": 32, "r²SCAN": 28}, "Huang_Rhys_factor": {"HSE06": 36.0, "DD-r²SCAN": 38.0, "HISS": 41.0, "r²SCAN": 30.0}}], "electron_capture": {"reaction": "Si_Hf–W_Hf(+3) + e⁻ → Si_Hf–W_Hf(+2)", "centre": "attractive", "energy_released_eV": {"HSE06": 5.3, "DD-r²SCAN": 5.61, "HISS": 5.69, "r²SCAN": 4.72}, "barrier_rests_on_an_extended_curve_in": "r²SCAN", "barrier_on_the_curves_eV": {"HSE06": "over 2.5", "DD-r²SCAN": "over 2.5", "HISS": "over 2.5", "r²SCAN": "over 2.5"}, "Marcus's_barrier_eV": {"HSE06": "over 2.5", "DD-r²SCAN": "over 2.5", "HISS": "over 2.5", "r²SCAN": "over 2.5"}, "emitted_light_eV": {"HSE06": 4.0, "DD-r²SCAN": 4.22, "HISS": 4.19, "r²SCAN": 3.69}, "its_width_at_0_K_eV": {"HSE06": 0.56, "DD-r²SCAN": 0.57, "HISS": 0.58, "r²SCAN": 0.53}, "doubts_on_the_cross_section": "In HSE06 the capture releases over three times its relaxation energy, where one vibration gives far too little, and other routes usually take over. An attractive centre often captures much faster through its hydrogen-like states.", "direct_multiphonon_cross_section_at_300_K_cm²": {"HSE06": "under 1e-24", "DD-r²SCAN": "under 1e-24", "HISS": "under 1e-24", "r²SCAN": "under 1e-24"}, "in_HSE06": {"coupling_eV_per_u½Å": 0.0095, "coupling_taken_at": "Si_Hf–W_Hf(+3)", "Sommerfeld_factor_at_300_K": 28.0}}, "hole_capture": {"reaction": "Si_Hf–W_Hf(+2) + h⁺ → Si_Hf–W_Hf(+3)", "centre": "repulsive", "energy_released_eV": {"HSE06": 0.32, "DD-r²SCAN": 0.72, "HISS": 0.81, "r²SCAN": -0.26}, "barrier_rests_on_an_extended_curve_in": "HSE06, DD-r²SCAN and HISS", "barrier_on_the_curves_eV": {"HSE06": 0.16, "DD-r²SCAN": 0.05, "HISS": 0.06, "r²SCAN": 0.36}, "Marcus's_barrier_eV": {"HSE06": 0.17, "DD-r²SCAN": 0.06, "HISS": 0.07, "r²SCAN": 0.36}, "absorbed_light_that_frees_the_carrier_eV": {"HSE06": 1.62, "DD-r²SCAN": 2.11, "HISS": 2.3, "r²SCAN": 0.78}, "direct_multiphonon_cross_section_at_300_K_cm²": {"HSE06": 3.6e-21, "DD-r²SCAN": 2.5e-19, "HISS": 1.6e-19, "r²SCAN": "under 1e-24"}, "its_range_among_the_hybrids_in_decades": 1.8, "in_HSE06": {"coupling_eV_per_u½Å": 0.011, "coupling_taken_at": "Si_Hf–W_Hf(+3)", "Sommerfeld_factor_at_300_K": 0.00048, "coefficient_at_300_K_cm³_per_s": 2.7e-14, "cross_section_cm²": {"150 K": 2.1e-23, "450 K": 4.1e-20}, "its_activation_energy_near_300_K_eV": 0.17}}, "agreement_between_methods": {"the_level_lies": {"in the gap's lower half": "HSE06, DD-r²SCAN and HISS", "outside the gap": "r²SCAN"}, "the_lower_barrier_on_the_curves_is": {"the hole's": "HSE06, DD-r²SCAN, HISS and r²SCAN"}, "the_electron's_capture_is": {"inverted": "HSE06, DD-r²SCAN, HISS and r²SCAN"}, "the_hole's_capture_is": {"not inverted": "HSE06, DD-r²SCAN, HISS and r²SCAN"}, "range_of_λ_among_the_hybrids_as_percent_of_its_mean": 16}, "atoms_in_HSE06": {"orbital_that_takes_the_carrier": "By Löwdin's projections at x = 0.5 and one k-point, which can make like atoms differ, it has 57% on O12 (mostly p), 10% on O4 (mostly p) and 9% on O13 (mostly p), and 15% on the half of the atoms that is furthest from the defect.", "bonds_and_near_distances_that_change_most_Å_from_+3_to_+2": ["O12–Zr4 2.235 → 2.071", "Hf1–O4 2.690 → 2.847", "O3–Zr5 2.331 → 2.211", "Zr1–O4 2.515 → 2.398", "Zr3–O4 2.292 → 2.186", "Hf1–O12 2.130 → 2.045"], "columns": "atom | place at x = 0, in Å from the defect's middle | move to x = 1, in Å | moments at x = 0 and 1, in μB | Bader charges likewise", "nearest_atoms": ["Si1 | 1.53 1.41 -0.11 | -0.03 -0.02 0.01 | 0.00 0.00 | 3.28 3.28", "W1 | -1.53 -1.41 0.11 | 0.01 -0.01 0.00 | 0.00 0.00 | 3.26 3.25", "O1 | 0.33 2.35 -0.69 | -0.01 0.01 0.00 | 0.00 0.00 | -1.56 -1.56", "O2 | 2.92 2.07 -0.74 | -0.01 -0.02 0.03 | 0.00 0.00 | -1.53 -1.53", "O3 | 1.71 1.73 1.51 | -0.05 0.09 0.00 | 0.03 0.00 | -1.55 -1.55", "O4 | 1.85 -0.06 -0.87 | -0.08 0.07 -0.16 | 0.10 0.00 | -1.49 -1.53", "O5 | -0.78 -0.41 -1.24 | -0.03 -0.02 -0.02 | 0.00 0.00 | -1.18 -1.18", "O6 | -2.34 -2.94 -0.53 | 0.00 0.00 -0.01 | 0.00 0.00 | -1.21 -1.22", "O7 | -2.83 -0.57 1.29 | 0.01 0.00 -0.01 | 0.00 0.00 | -1.29 -1.29", "O8 | -0.36 -0.24 1.27 | 0.01 0.03 -0.04 | 0.01 0.00 | -1.26 -1.28", "O9 | -1.04 -2.49 1.77 | 0.03 0.02 -0.01 | 0.00 0.00 | -1.30 -1.30", "O10 | 0.17 -2.43 -0.50 | 0.01 0.01 -0.01 | 0.00 0.00 | -1.30 -1.31", "O11 | -3.16 -0.50 -1.10 | -0.03 0.01 -0.01 | 0.00 0.00 | -1.32 -1.32", "O12 | 2.48 -0.68 1.43 | 0.03 0.10 0.00 | 0.71 0.00 | -0.88 -1.34", "Zr1 | 3.48 0.94 -2.50 | -0.03 -0.02 0.03 | 0.00 0.00 | 2.74 2.74", "Zr2 | 0.72 -1.49 2.58 | 0.10 0.07 -0.06 | 0.00 0.00 | 2.76 2.76", "Zr3 | 0.80 -1.48 -2.34 | 0.00 0.03 -0.01 | 0.00 0.00 | 2.77 2.76", "Zr4 | 3.50 0.91 2.63 | -0.04 -0.07 -0.04 | 0.00 0.00 | 2.76 2.74", "Zr5 | 0.81 3.56 2.64 | 0.02 -0.02 -0.01 | 0.00 0.00 | 2.77 2.76", "Hf1 | 3.88 -1.54 0.08 | -0.06 0.01 0.11 | 0.00 0.00 | 2.77 2.77", "O13 | 4.31 -2.47 1.88 | 0.08 -0.08 0.01 | 0.07 0.00 | -1.33 -1.36"]}, "curves_in_HSE06": {"columns": "x | Q in u½Å | the cell's energy in eV above its own minimum, of Si_Hf–W_Hf(+3) | of Si_Hf–W_Hf(+2). Brackets mark a point that the curve leaves out, as one charge's electrons are changing their state there or before it, and a dash one that wasn't obtained.", "points": ["-1.71 | -5.15 | 2.601 | 6.792", "-1.26 | -3.79 | 1.402 | 4.865", "-0.83 | -2.50 | 0.604 | 3.269", "-0.41 | -1.24 | 0.147 | 1.989", "0.00 | 0.00 | 0.000 | 1.020", "0.25 | 0.75 | 0.052 | 0.582", "0.50 | 1.51 | 0.204 | 0.262", "0.75 | 2.26 | (0.436) | 0.067", "1.00 | 3.01 | (0.641) | 0.000", "1.36 | 4.11 | (0.771) | 0.147", "1.73 | 5.22 | (1.204) | 0.610", "2.10 | 6.33 | – | 1.412", "2.48 | 7.46 | – | 2.614"]}, "repeats": {"HSE06_in_96_sites_at_one_k_point": {"note": "An atom ended 0.5 Å from its start. A relaxation energy is a rough one, from an extended curve.", "level_above_valence_band_eV": 0.21, "distance_u½Å": 2.96, "relaxation_energies_eV": [1.1, 1.28], "barriers_eV": {"electron": "over 2.5"}}, "HSE06_in_312_sites_at_one_k_point": {"note": "A relaxation energy is a rough one, from an extended curve.", "level_above_valence_band_eV": 0.33, "distance_u½Å": 3.21, "relaxation_energies_eV": [1.03, 1.32], "barriers_eV": {"electron": "over 2.5", "hole": 0.15}, "cross_sections_at_300_K_cm²": {"electron": "under 1e-24", "hole": 4.5e-21}}}, "host_crystal": {"primitive_cell_Å": ["0.0000 5.0511 0.0000", "-0.0077 0.0000 5.0781", "5.2654 0.0000 -0.0080"], "supercell_matrix": [[-2, 1, -1], [1, -2, -1], [-1, -2, 1]], "nearest_image_Å": 12.5, "means_over_directions_in_r²SCAN": {"optical_permittivity": 4.88, "static_permittivity": 23.6, "mean_longitudinal_optical_phonon_meV": 83}, "masses_of_one_band_and_valley_in_HSE06": {"electron": {"density_of_states": 1.8, "harmonic_mean": 1.8}, "hole": {"density_of_states": 2.5, "harmonic_mean": 1.7}}}, "notes_on_the_results": {"notes_with_values_in_HSE06_unless_they_name_another_method": ["This Si_Hf–W_Hf(+3) lies 0.33 eV above the lowest that was found at that charge, and so is metastable. The level between the two charges' lowest states is at 0.65 eV from the valence band's edge.", "The search for starts, in HSE06 or r²SCAN, met a state well under its own lowest Si_Hf–W_Hf(+3), at this charge or another, in which the host had rearranged further or another defect had formed. That state wasn't taken as a start.", "In r²SCAN the level lies outside the gap, so one of the two charges would give up its carrier to a band.", "With no defect, this host traps two holes in HSE06 as an O–O bond, and this level is little deeper than that, if at all. "]}, "run_times": ["HSE06 relaxation and search for lower electronic states in our DFT code, 4 runs (144 atoms): 29 to 42 s each on one H100.", "HSE06 in our DFT code: both charges' relaxations, the points of both curves, and the searches for lower electronic states, 3 runs (96 to 312 atoms): 208 to 912 s each on one H100.", "HSE06 relaxation of the perfect supercell, and band edges in the primitive cell, in our DFT code, 2 runs (96 to 144 atoms): 12 to 24 s each on one H200.", "HSE06 electron–phonon couplings with the band edges in our DFT code, 2 runs (144 to 312 atoms): 120 to 524 s each on one H100.", "DD-r²SCAN in our DFT code: both charges' relaxations, the points of both curves, and the searches for lower electronic states (144 atoms): 310 s on one H100.", "DD-r²SCAN relaxation of the perfect supercell, and band edges in the primitive cell, in our DFT code (144 atoms): 24 s on one H200.", "HISS in our DFT code: both charges' relaxations, the points of both curves, and the searches for lower electronic states (144 atoms): 498 s on one H100.", "HISS relaxation of the perfect supercell, and band edges in the primitive cell, in our DFT code (144 atoms): 34 s on one H200.", "r²SCAN in our DFT code: both charges' relaxations, the points of both curves, and the searches for lower electronic states (144 atoms): 1,526 s on 32 vCPUs (Intel Xeon Platinum 8488C).", "r²SCAN relaxation of the perfect supercell, and band edges in the primitive cell, in our DFT code (144 atoms): 17 s on 32 vCPUs (AMD EPYC).", "HSE06 relaxation of the perfect supercell, and band edges in the primitive cell, in our DFT code (312 atoms): 29 s on one H100.", "HSE06 search for the two states' crossing in all coordinates, in our DFT code (144 atoms): 416 s on one H100."]}